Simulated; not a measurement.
{"formula": "La2CuZnO6", "space_group": "R-3", "property": "band gap", "method": {"name": "HSE06, without phonons or spin–orbit coupling", "program": "dft", "known_error": "In our tests HSE06 and r²SCAN disagreed on which magnets are half-metals, as on Co₂MnSi and Co₂FeSi, and we have no test of one spin's gap against measurement."}, "notes": ["HSE06 exaggerates a metal's splitting of the spins, and can make a half-metal of one that really has no such gap, or no moments.", "The calculation keeps the crystal's symmetry, so it could miss a gap that needs orbitals or charges to order, or atoms to pair.", "The remaining notes are on the crystal's structure and ground state.", "Without a U, r²SCAN can turn an insulating oxide or halide with moments into a metal.", "r²SCAN can give a metal moments that are too large, or that the real one lacks, and can choose the wrong order."], "caution": "The crystal's structure or ground state is in some doubt; see the notes after the results.", "structure": {"cell": {"a": 5.542, "c": 13.214}, "sites": [["La", "6c", 0, 0, 0.2493], ["Cu", "3a", 0, 0, 0], ["Zn", "3b", 0, 0, 0.5], ["O", "18f", 0.0086, 0.4453, 0.7491]], "relaxed_in": "r²SCAN", "starting_structure": "a calculated one from the Alexandria database"}, "values": {"band_gap_eV": 0.0, "gap_of_one_spin_eV": 1.65, "sizes_of_the_largest_moments_within_atomic_spheres_μB": {"Cu": 0.81}}, "ground_state": {"method": "r²SCAN", "program": "dft", "energy_above_hull_meV_per_atom": 46, "band_gap_eV": 0.0, "magnetic_order": "ferromagnetic"}, "notes_on_the_results": {"notes": ["It is a half-metal in HSE06: the minority spin has a gap of 1.65 eV, with the Fermi level about 0.6 eV above the gap's lower edge.", "In r²SCAN it is a half-metal too.", "The remaining notes are on the crystal's structure and ground state.", "The Cu ions lie on a symmetry axis and, by a rough count from the net moment, may have their d level partly filled, and no run started from a Jahn–Teller distortion that alternates from ion to ion. So r²SCAN could have missed a gap that needs such a distortion, or an order of the orbitals or charges."]}, "run_times": {"this_property": ["HSE06 single point with band energies, 2 runs (10 atoms, 5×5×5 k-mesh, bands at 5 k-points, spin-polarised): 47 to 52 s each on 16 vCPUs (AMD EPYC).", "PBEsol+U single point, 3 runs (10 atoms, 3×3×3 k-mesh, spin-polarised): 8 s each on 4 vCPUs (AMD EPYC), summing to 24 s.", "PBEsol+U search for the lowest filling of the orbitals (10 atoms, 3×3×3 k-mesh, spin-polarised, light settings): 34 s on 4 vCPUs (AMD EPYC).", "Together these used 30 vCPU-minutes."]}}